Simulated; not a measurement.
{"formula": "AgCu2NbSe4", "space_group": "P-42m", "property": "point defect", "of": {"defect": "Cu vacancy"}, "method": {"name": "r²SCAN+rVV10 supercell at one k-point, searched from several starting structures in PBEsol, corrected for its size, and set against HSE06's band edges", "program": "VASP 6.6.1, with our DFT code for the band edges and the permittivity, and pydefect 0.10.1 for the correction"}, "notes": ["Charges from +1 to −1 were calculated, in a supercell of 48 atoms whose images lie 10.0 Å apart. There, at one mean-value k-point, away from Γ, VASP relaxed five defect structures with PBEsol, and then, with r²SCAN+rVV10, the best at each charge that the defect held. A relaxation stops, often at its first step in the second functional, once it is predicted to gain under 4 meV more in the first or 8 meV in the second, and that gain is counted. One that runs out of steps may have up to 50 meV left. The size correction (after Kumagai and Oba) uses a static permittivity of 6.4 to 7.2 by axis.", "The remaining notes are on the crystal's structure and ground state.", "r²SCAN+rVV10 puts Cu's and Ag's filled d levels too high, so such a compound's gap is typically 0.6 to 1.1 eV too narrow, and can close."], "caution": "Some of these results are doubtful; see the notes after them.", "values": {"host_band_gap_eV": 2.02, "stable_charges": [0, -1], "transition_levels": [{"charges": "0/-1", "above_valence_band_eV": 0.17, "below_conduction_band_eV": 1.85, "kind": "probably a shallow acceptor"}], "formation_energy_with_fermi_level_at_valence_band_top_eV": {"0": 1.14, "-1": 1.31}, "formation_energy_with_fermi_level_in_mid_gap_eV": 0.3, "growth_for_these_energies": {"favours_the_defect": "most", "chemical_potentials_from_elements_at_0_K_eV": {"Cu": -0.44}, "in_equilibrium_with": ["solid Ag₂Se from the Materials Project", "solid NbSe₃ from the Materials Project", "solid Cu₃NbSe₄ from the Materials Project"]}, "opposite_growth": {"chemical_potentials_from_elements_at_0_K_eV": {"Cu": -0.36}, "in_equilibrium_with": ["solid Ag₂Se from the Materials Project", "solid NbSe₂ from the Materials Project", "solid Cu₃NbSe₄ from the Materials Project"], "adds_to_formation_energy_eV": 0.08}, "unpaired_electrons": {"0": 1, "-1": 0}}, "structure": {"cell": {"a": 5.649, "c": 6.034}, "sites": [["Ag", "1a", 0, 0, 0], ["Cu", "2f", 0.5, 0, 0.5], ["Nb", "1c", 0, 0, 0.5], ["Se", "4n", 0.2566, 0.2566, 0.274]], "relaxed_in": "r²SCAN+rVV10", "starting_structure": "a calculated one, made by putting other elements into a structure from the Materials Project or the Crystallography Open Database and relaxing it with the learned potential PET-OMat"}, "ground_state": {"method": "r²SCAN+rVV10", "program": "our DFT code", "energy_above_hull_meV_per_atom": 0, "magnetic_order": "none"}, "notes_on_the_results": {"notes": ["Aligned by the mean electrostatic potential, HSE06's valence-band top lies 0.42 eV below r²SCAN+rVV10's, and its conduction-band bottom 0.21 eV above r²SCAN+rVV10's, whose gap is 1.40 eV with the supercell's settings. Unless it is said below, a deep level stays put while those edges move, so its depth changes by that edge's shift.", "At a charge of 0 the hole has a wide orbital made of the band's own states, so that hole's energy is counted from the valence-band top, and moves with it from r²SCAN to HSE06.", "At a charge of −1, its 4 nearest Se (at first 2.42 Å away) move by under 0.05 Å on average, and its 2 nearest Nb (at first 2.82 Å away) move about 0.05 Å inwards. At a charge of 0, with one unpaired electron, its 4 nearest Se (at first 2.42 Å away) move about 0.05 Å inwards, and its 2 nearest Nb (at first 2.82 Å away) move about 0.05 Å inwards.", "The following capture's numbers are only for information, and aren't settled, since a carrier has a wide orbital, which so small a cell confines. At a charge of 0 the defect can capture an electron from the conduction-band bottom, which frees 1.85 eV. The atoms then move, by 0.5 amu^½ Å in mass-weighted distance, and give 0.02 eV to phonons, so the emission peaks at 1.83 eV. They relax too little within the cell for the phonons' energy to be told from noise, but by a classical estimate the band is 0.08 eV wide at half its height at 300 K. As it came, that energy is 21 meV, for a Huang–Rhys factor of 1.0, which is only for information. The two states' parabolas cross 40.6 eV up, which is the classical barrier to capture without light. Any error in HSE06's gap passes into these energies.", "With the Fermi level at the valence-band top, the formation energy is 1.34 eV at a charge of +1. By these runs that charge is never stable, and in a larger cell the defect may not keep it.", "With the Fermi level less than 0.71 eV below the conduction-band bottom its energy is below zero, so it would form until it had pushed the Fermi level back.", "The level (0/−1) is probably shallow, since nearly all of its depth is the correction for the cell's size."], "on_the_method": {"known_error": "This sort of defect wasn't checked systematically, but donors' levels deeper than 0.1 eV were 0.4 eV from measured ones on average, and anion vacancies' 0.6 eV; formation energies were 0.5 eV off for Schottky and Frenkel pairs, nearly all in halides, and a like calculation of neutral oxygen vacancies was 0.8 eV off."}}, "run_times": {"this_property": ["Our DFT code, r²SCAN single point, 2 runs (8 atoms): 7 s (48 k-points) and 19 s (192 k-points) on 4 vCPUs (AMD EPYC).", "Our DFT code, r²SCAN single point with band energies, 2 runs (8 atoms, 48 k-points): 14 s (bands at 20 k-points) and 38 s (bands at 41 k-points) on 4 vCPUs.", "Our DFT code, HSE06 single point with band energies (8 atoms, 5×5×5 k-mesh, bands at 7 k-points): 2.3 min on 16 vCPUs (Intel Xeon).", "Our DFT code, r²SCAN single point with band energies (8 atoms, 5×5×5 k-mesh, bands at 4 k-points): 8 s on 4 vCPUs (AMD EPYC).", "Our DFT code, r²SCAN DFPT Γ-point phonons, permittivity and Born charges with their ground state (8 atoms, 5×5×5 k-mesh, further k-points of its own for the field's response): 36 s on 16 vCPUs (Intel Xeon).", "pydefect, finite-size charge corrections, 7 runs: 2 s each on 4 vCPUs (AMD EPYC), summing to 14 s.", "Its runs, timed or not, include those on the perfect crystal, and any on an element, but not those behind its hull of competing phases."]}}